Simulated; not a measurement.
{"formula": "HgCdSe2", "space_group": "Pmn2_1", "property": "Pockels effect", "method": {"name": "r²SCAN perturbation theory for χ⁽²⁾, the Raman tensors and the Born charges, and r²SCAN+rVV10 finite displacements for the vibrations at Γ, in a clamped cell at 0 K and at low optical frequency", "program": "The DFT code, with our own scripts for combining those by Veithen, Gonze and Ghosez's formula", "known_error": "The error of these figures isn't known, since our tests against measurement counted no such run."}, "notes": ["A direction in square brackets is a lattice vector's.", "The remaining notes are on the crystal's structure and ground state.", "With spin–orbit coupling a gap in r²SCAN+rVV10 is usually too narrow, so it needn't be nearer the real one than the gap without."], "caution": "Some of these results are doubtful; see the notes after them.", "structure": {"cell": {"a": 4.333, "b": 8.648, "c": 6.125}, "sites": [["Hg", "2a", 0, 0.1281, 0], ["Cd", "2a", 0, 0.6259, -0.0004], ["Se", "2a", 0, 0.3781, 0.2531], ["Se", "2a", 0, 0.8751, 0.2482]], "relaxed_in": "r²SCAN+rVV10", "starting_structure": "a calculated one from the Alexandria database"}, "values": {"largest_r_pm_per_V": null, "largest_n3r_pm_per_V": null, "largest_n3r_over_the_permittivity_along_the_field_pm_per_V": null}, "ground_state": {"method": "r²SCAN+rVV10", "program": "dft", "energy_above_hull_meV_per_atom": 16, "magnetic_order": "none"}, "notes_on_the_results": {"notes": ["This run failed a check, so its figures are only in these notes, as calculated, and aren't given as values. In r²SCAN+rVV10 the gap is only 0.11 eV, under our limit of 0.3 eV, below which a response of third order may be far off. In r²SCAN+rVV10 the least direct gap is only 0.11 eV, under our limit of 0.7 eV, below which a response of third order depends strongly on the gap, and may not be converged. In r²SCAN+rVV10 the least direct gap is only 0.11 eV, under our limit of 0.3 eV, below which the response to a field may not be converged.", "The electrons' response keeps r²SCAN's own gap, which is about 0.2 eV on its k-mesh, though a mesh can miss the band edges. The cell is clamped, as above its acoustic resonances, so the part that a piezoelectric strain adds is left out.", "r in pm/V, with its electrons' and its ions' parts in brackets, and x, y and z along a, b and c: r₂₃ = −19.3 (−14.1, −5.19), r₄₂ = −15.8 (−14.1, −1.70), r₃₃ = −11.8 (−10.0, −1.80), r₅₁ = +7.58 (+5.48, +2.11), r₁₃ = +6.24 (+5.11, +1.13), and symmetry gives the rest.", "The largest coefficient for any polarisation of the light and direction of the field is 22.5 pm/V, for light polarised along [011] and a field at θ = 42° from z and φ = 90° from x. The clamped permittivity along that field is 17.0.", "Of that coefficient, taken as positive, the electrons give +18.4 pm/V and the ions +4.10. The ions' largest parts come from the vibrations at 18 cm⁻¹ (+1.91 pm/V, with its kinetic energy 69% on Hg, 16% on Se and 14% on Cd), 144 cm⁻¹ (+0.79 pm/V, with 69% on Se, 19% on Cd and 12% on Hg) and 144 cm⁻¹ (+0.49 pm/V, with 71% on Se, 18% on Cd and 10% on Hg).", "The electrons' refractive index n at low frequency is 3.317 for light polarised along a, 3.203 along b and 3.204 along c. A field E changes the refractive index n by −n³rE/2.", "The product n³r reaches 740 pm/V, for about the same light and field as r.", "The ratio of n³r to the clamped permittivity along the field reaches 43.7 pm/V, for about the same light and field as r.", "Spin–orbit coupling, which this response leaves out, closes the crystal's calculated gap, and if it closes the real one these values don't hold.", "The remaining notes are on the crystal's structure and ground state.", "In r²SCAN+rVV10, a gap as narrow as this crystal's is often half the real one, or less."]}, "run_times": {"this_property": ["r²SCAN DFPT Raman tensors and χ⁽²⁾ with their ground state (8 atoms, 72 k-points, 1,936-point k-mesh for the density and further k-points of its own for the field's response): 21 min on 16 vCPUs (Intel Xeon).", "r²SCAN+rVV10 finite-difference Γ-point phonons with their ground state (8 atoms, 180 k-points): 65 s on 16 vCPUs (AMD EPYC).", "r²SCAN DFPT permittivity and Born charges with their ground state (8 atoms, 180 k-points, 1,936-point k-mesh for the density and further k-points of its own for the field's response): 2.0 min on 16 vCPUs (Intel Xeon).", "Together these used 6.5 vCPU-hours."]}}